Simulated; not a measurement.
{"formula": "YMnSiN", "space_group": "P4/nmm", "property": "electric field gradients and quadrupole couplings", "method": {"name": "r²SCAN", "program": "dft", "known_error": "In our tests on 74 crystals, none a known magnet or with a U, 83 quadrupole couplings lay typically 10% from the measured ones, but small ones can be far off, and in four salts with nearly degenerate d orbitals Fe's Mössbauer splittings were mostly 1.6 to 3 times too large."}, "notes": ["The gradients are for atoms at rest. Vzz is the tensor's principal value of largest size. A coupling is the size of eQVzz/h, for the isotope's tabulated quadrupole moment Q (Stone, IAEA, INDC(NDS)-0833, 2021).", "The remaining notes are on the crystal's structure and ground state.", "r²SCAN can give a metal moments that are too large, or that the real one lacks, and can choose the wrong order."], "caution": "Some of these results are doubtful; see the notes after them.", "values": {"sites": {"Y": {"Vzz_1e21_V_per_m2": -7.84, "asymmetry": 0.03}, "Mn": {"Vzz_1e21_V_per_m2": -2.31, "asymmetry": 0.44, "Vzz_axis": "at 46° to its shortest bond (to Si)", "isotope": "55Mn", "quadrupole_coupling_size_MHz": 18.4, "highest_NQR_line_MHz": 5.34}, "Si": {"Vzz_1e21_V_per_m2": -1.6, "asymmetry": 0.98}, "N": {"Vzz_1e21_V_per_m2": -0.85, "asymmetry": 0.29, "isotope": "14N", "quadrupole_coupling_size_MHz": 0.419, "highest_NQR_line_MHz": 0.344}}}, "structure": {"origin_choice": 2, "cell": {"a": 3.648, "c": 8.546}, "sites": [["Y", "2c", 0.25, 0.25, 0.3508], ["Mn", "2a", 0.75, 0.25, 0], ["Si", "2c", 0.25, 0.25, 0.8266], ["N", "2c", 0.25, 0.25, 0.6202]], "relaxed_in": "r²SCAN", "starting_structure": "a guess, made by putting other elements into a known structure and scaling its cell"}, "ground_state": {"method": "r²SCAN", "program": "dft", "energy_above_hull_meV_per_atom": 103, "magnetic_order": "antiferromagnetic"}, "notes_on_the_results": {"notes": ["By Löwdin's projections, Mn's d orbitals hold 5.93 electrons, and dxy + dx²−y² − (dxz + dyz)/2 − dz² is −0.07, with z along the axis of Vzz. These counts move charge from anions to cations, so they compare only between sites with like neighbours, and to about 0.03 electron. A positive imbalance makes Vzz more positive, but uneven p orbitals, which aren't counted, often outweigh it.", "At Y, Si and N, a coarser mesh of k-points may change the gradient by up to a quarter, or by 0.04 × 10²¹ V/m² where it is small.", "The gradients are those of the magnetic state, whose order, uneven filling of the orbitals or slight distortion can give a site a gradient or an asymmetry that the structure's symmetry forbids. Where it makes a site's atoms differ, the largest is given. Vzz runs from −7.84 to −5.75 at Y, from −1.60 to −1.02 at Si and from −0.85 to +0.36 at N. An NQR line leaves out the hyperfine field of that order, which would split it.", "Where the asymmetry is near 1, Vzz's sign and axis say little.", "The remaining notes are on the crystal's structure and ground state.", "In its magnetic order, a distortion shifts atoms by up to 0.05 Å, which is averaged out in the structure that is given."]}, "run_times": {"this_property": ["r²SCAN single point with electric field gradients, 2 runs (32 atoms, spin-polarised): 69 s (120 k-points) and 1.8 min (210 k-points) on 16 vCPUs (AMD EPYC).", "r²SCAN single point (32 atoms, 256 k-points, spin-polarised): 2.5 min on 16 vCPUs (AMD EPYC).", "Together these used 88 vCPU-minutes."]}}